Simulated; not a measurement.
{"formula": "SrTiF5", "space_group": "P2_1/c", "property": "band gap", "method": {"name": "HSE06, without phonons or spin–orbit coupling", "program": "dft", "known_error": "In our tests on 44 magnetic insulators of 3d metals, HSE06 missed the measured gap, mostly an edge of absorption, by 0.7 eV on average, and was usually too wide."}, "notes": ["Excitations within a partly filled d shell can absorb light far below this gap.", "Coordinates of k are in the reciprocal axes of the conventional cell.", "The remaining notes are on the crystal's structure and ground state.", "r²SCAN+U can choose the wrong magnetic order, or give one to a crystal that really has none.", "A U can give moments to a compound with one d electron that really has none, as it does the metal SrVO₃, and VO₂, whose ions really pair."], "caution": "The crystal's structure or ground state is in some doubt; see the notes after the results.", "values": {"band_gap_eV": 3.31, "gap_type": "direct", "valence_top_at": "zone-boundary point k = (0.5, 0.5, 0)", "conduction_bottom_at": "zone-boundary point k = (0.5, 0.5, 0)", "least_direct_gap_eV": 3.31, "sizes_of_the_largest_moments_within_atomic_spheres_μB": {"Ti": 0.7}}, "structure": {"cell": {"a": 7.174, "b": 7.25, "c": 14.806, "beta": 94.35}, "sites": [["Sr", "4e", 0, 0.1502, 0.1325], ["Sr", "4e", 0.3049, 0.1588, 0.4139], ["Ti", "4e", 0.193, 0.6774, 0.1262], ["Ti", "4e", 0.4951, 0.6212, 0.3365], ["F", "4e", 0.0028, 0.5145, 0.8955], ["F", "4e", 0.0376, 0.7011, 0.7102], ["F", "4e", 0.0353, 0.6727, 0.5371], ["F", "4e", 0.3003, -0.0004, 0.9054], ["F", "4e", 0.3018, 0.146, 0.2417], ["F", "4e", 0.3113, 0.1994, 0.0684], ["F", "4e", 0.317, 0.537, 0.2299], ["F", "4e", 0.3415, 0.6683, 0.8523], ["F", "4e", 0.3517, 0.5813, 0.0392], ["F", "4e", 0.4077, 0.6449, 0.6505]], "relaxed_in": "r²SCAN+U (U = 1.4 eV on Ti)", "starting_structure": "a calculated one from the Materials Project"}, "ground_state": {"method": "r²SCAN+U", "program": "dft", "energy_above_hull_meV_per_atom": 6, "band_gap_eV": 2.01, "magnetic_order": "antiferromagnetic", "kind_of_order_is_decided_in_this_method": false}, "notes_on_the_results": {"notes": ["The valence bands are as high at the zone-boundary point k = (0.5, 0, 0), to within 0.01 eV.", "The remaining notes are on the crystal's structure and ground state.", "The magnetic order is undecided, since the lowest states are too close to rank with confidence.", "The gap depends on the order: in r²SCAN+U and on the same k-points, another state, with a net moment of 0.5 μB per formula unit, has a gap that is 0.10 eV narrower."]}, "run_times": {"this_property": ["HSE06 single point with band energies (56 atoms, 12 k-points, bands at 8 k-points, spin-polarised): 5.8 min on 32 vCPUs (AMD EPYC)."]}}